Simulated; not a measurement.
{"material": "Zr₃Ga₂ on SiGe(110)", "family": "metallic compounds on silicon and germanium", "design": {"semiconductor": "SiGe", "face": "(110)", "contact": "Zr3Ga2"}, "name": "Zr₃Ga₂ on SiGe(110)", "semiconductor": "SiGe", "semiconductor_face": "(110)", "contact": "Zr3Ga2", "contact_structure": "relaxed from COD 1522710", "contact_space_group": "P4/mbm", "spin": "none, so any magnetic order is left out", "terminating_element": null, "segregated_element": null, "method": "Periodic cells of alternating semiconductor and contact, each with two interfaces and its own orientation of the contact, which takes the strain. The learned potential PET-MAD chose each cell's endings and arrangement. Our DFT code then relaxed all but the semiconductor's middle in r²SCAN (PAW, 480 eV). A barrier joins r²SCAN's Fermi level to the bulk's HSE06 band edges through the electrostatic potential in that middle, with spin–orbit coupling in the valence edge. It and the interface energy are means of the cell's two interfaces. The interface energy is against the bulk semiconductor and the strained contact, whose strain energy is the learned potential's, at the chemical potentials given, which are in the middle of any range that is left free, and against the pure element for any added atoms. That with no reservoir has each cell at the potentials that favour it least, of those that the two crystals allow. A relaxation has settled once its forces are under 0.12 eV/Å and the next step promises under 0.03 eV, or once they are under 0.35 eV/Å and two steps have gained under 0.03 eV.", "check_against_measurements": {"summary": "This method failed its comparison with measurements on such contacts. Against published barriers of 12 compound contacts on Si and Ge, half of them sputtered nitrides and most with one reading, it was 0.30 eV off (root mean square). The difference between two contacts was 0.36 eV off, which is worse than the 0.26 eV of predicting none, and had the right sign in only 7 of 18 pairs that differ by 0.2 eV or more. Three of the nitrides, including the worst miss, had an amorphous layer at the interface, which the calculation lacks, but it fails without them too. SiGe and interface energies are unchecked. So these values are this method's, and aren't known to be a real contact's.", "properties": {}}, "notes": ["every interface is clean and at 0 K; the search lets the outer 3 to 4 Å of each crystal mix, which for a reactive metal can take up most or all of the contact, as that may be only 11 Å thick", "the search is short and can miss the lowest arrangement, and the barriers have no image lowering or band bending", "the k-mesh is shifted to leave out the zone's centre, so states at a band's very edge aren't sampled; a negative barrier means that the Fermi level lies in the band, and its size is rough", "VASP supplied the band edges' small steps from the k-mesh to the true extrema, and the spin–orbit shift", "SiGe is an ordered crystal, which stands for the alloy with equal parts"], "caution": "Some of these results are doubtful; see the notes after them.", "electron_barrier_eV": 0.5, "hole_barrier_eV": 0.53, "hse06_band_gap_eV": 1.03, "interface_energy_J_per_m2": 0.04, "interface_energy_with_no_reservoir_J_per_m2": 0.48, "values_are": "means over the cells", "cells_without_a_result": 0, "barrier_standard_error_eV": 0.18, "barrier_standard_error_is": "from these cells' scatter", "chemical_potentials_against_the_elements_eV": {"Si": 0.01, "Ge": 0.01, "Zr": -0.51, "Ga": -0.78}, "cells": [{"contact_face": "(100)", "contact_strains_percent": [7.0, -0.3], "area_angstrom2": 87.0, "formula": "Ga24Ge51Si51Zr46", "electron_barrier_eV": 0.33, "hole_barrier_eV": 0.71, "interface_energy_J_per_m2": 0.06, "depth_of_the_deepest_atom_whose_bonding_differs_from_the_bulks_angstrom": 3.9, "k_mesh": [4, 2, 1], "largest_force_eV_per_angstrom": 0.092, "relaxation_settled": true, "thickest_mixed_layer_angstrom": 2.3, "contact_atoms": 70, "contact_atoms_over_3.6_angstrom_from_the_semiconductors": 42, "structure_from_the_learned_potential": {"lattice_angstrom": [[7.841, 0.0, 0.0], [0.0, 11.089, 0.0], [-1.854, -6.127, 41.036]], "species": ["Ga", "Ga", "Ga", "Zr", "Zr", "Zr", "Ga", "Ga", "Ga", "Zr", "Zr", "Zr", "Zr", "Zr", "Zr", "Ge", "Ge", "Si", "Si", "Ge", "Zr", "Si", "Ge", "Zr", "Ge", "Si", "Si", "Ge", "Ge", "Si", "Ge", "Si", "Si", "Si", "Ge", "Ge", "Ge", "Si", "Si", "Ge", "Si", "Si", "Si", "Si", "Ge", "Ge", "Ge", "Ge", "Si", "Si", "Si", "Si", "Ge", "Ge", "Ge", "Ge", "Si", "Si", "Si", "Si", "Ge", "Ge", "Ge", "Ge", "Si", "Si", "Si", "Si", "Ge", "Ge", "Ge", "Ge", "Si", "Si", "Si", "Si", "Ge", "Ge", "Ge", "Ge", "Si", "Si", "Si", "Si", "Ge", "Ge", "Ge", "Ge", "Si", "Si", "Si", "Si", "Ge", "Ge", "Ge", "Ge", "Ge", "Ge", "Si", "Ge", "Si", "Si", "Ge", "Si", "Ge", "Ge", "Si", "Ge", "Zr", "Ge", "Ge", "Si", "Si", "Zr", "Si", "Ge", "Si", "Si", "Si", "Si", "Ge", "Zr", "Zr", "Zr", "Zr", "Zr", "Zr", "Ga", "Ga", "Ga", "Zr", "Zr", "Zr", "Ga", "Ga", "Ga", "Zr", "Zr", "Zr", "Zr", "Zr", "Zr", "Ga", "Ga", "Ga", "Zr", "Zr", "Zr", "Ga", "Ga", "Ga", "Zr", "Zr", "Zr", "Zr", "Zr", "Zr", "Ga", "Ga", "Ga", "Zr", "Zr", "Zr", "Ga", "Ga", "Ga", "Zr", "Zr", "Zr", "Zr", "Zr", "Zr"], "cartesian_positions_angstrom": [[4.858, 10.601, -16.142], [4.866, 6.891, -16.069], [4.849, 3.1, -16.062], [7.886, 6.911, -15.259], [7.856, 10.523, -15.283], [7.858, 3.11, -15.271], [2.863, 3.201, -14.319], [2.829, 10.493, -14.534], [2.924, 6.93, -14.221], [5.411, 8.854, -13.914], [5.116, 1.26, -13.757], [5.381, 4.962, -13.94], [1.451, 1.19, -12.832], [1.2, 8.715, -12.671], [0.998, 4.94, -12.71], [6.888, 6.841, -12.713], [7.055, 10.765, -12.684], [7.032, 2.987, -12.778], [3.603, 2.51, -11.776], [3.566, 10.239, -12.118], [4.156, 7.496, -11.593], [6.609, 8.755, -11.246], [3.525, 4.87, -11.821], [5.822, 3.957, -10.678], [5.855, 1.311, -9.931], [7.782, 10.908, -10.147], [3.941, 10.955, -9.826], [2.023, 1.309, -9.961], [1.811, 7.258, -9.985], [0.185, 5.483, -9.965], [6.066, 6.921, -9.582], [3.846, 5.777, -9.556], [5.898, 2.732, -7.91], [1.936, 2.693, -7.96], [0.026, 9.792, -7.891], [3.945, 9.629, -7.831], [0.038, 4.143, -7.913], [1.924, 8.353, -7.845], [5.961, 8.342, -7.696], [3.89, 4.112, -7.816], [0.01, 0.028, -5.899], [0.008, 5.508, -5.906], [3.922, -0.007, -5.906], [3.909, 5.546, -5.874], [5.902, 6.894, -5.823], [5.88, 1.394, -5.888], [1.94, 6.934, -5.901], [1.974, 1.399, -5.911], [1.96, 2.772, -3.921], [1.96, 8.317, -3.921], [5.881, 2.772, -3.921], [5.881, 8.317, -3.921], [0.0, 9.703, -3.921], [0.0, 4.158, -3.921], [3.921, 9.703, -3.921], [3.921, 4.158, -3.921], [3.921, 5.545, -1.96], [3.921, 0.0, -1.96], [0.0, 5.545, -1.96], [0.0, 0.0, -1.96], [1.96, 1.386, -1.96], [1.96, 6.931, -1.96], [5.881, 1.386, -1.96], [5.881, 6.931, -1.96], [5.881, 8.317, 0.0], [5.881, 2.772, 0.0], [1.96, 8.317, 0.0], [1.96, 2.772, 0.0], [3.921, 4.158, 0.0], [3.921, 9.703, 0.0], [0.0, 4.158, 0.0], [0.0, 9.703, 0.0], [0.0, 0.0, 1.96], [0.0, 5.545, 1.96], [3.921, 0.0, 1.96], [3.921, 5.545, 1.96], [5.881, 6.931, 1.96], [5.881, 1.386, 1.96], [1.96, 6.931, 1.96], [1.96, 1.386, 1.96], [1.96, 2.772, 3.921], [1.96, 8.317, 3.921], [5.881, 2.772, 3.921], [5.881, 8.317, 3.921], [0.0, 9.703, 3.921], [0.0, 4.158, 3.921], [3.921, 9.703, 3.921], [3.921, 4.158, 3.921], [3.942, 5.592, 5.856], [3.906, -0.009, 5.911], [-0.015, 5.526, 5.918], [-0.022, 0.004, 5.828], [1.953, 1.38, 5.869], [1.949, 6.892, 5.884], [5.869, 1.399, 5.93], [5.894, 6.952, 5.894], [7.847, 9.566, 7.65], [3.809, 9.617, 7.839], [2.036, 2.905, 7.726], [3.994, 4.261, 7.812], [5.906, 2.801, 7.924], [5.799, 8.24, 7.941], [7.871, 4.22, 7.96], [1.931, 8.142, 7.926], [8.285, 0.228, 9.248], [5.055, 1.531, 9.835], [3.256, 10.67, 9.941], [2.536, 1.87, 9.777], [6.026, 10.027, 10.125], [5.795, 6.78, 9.998], [1.865, 6.837, 10.017], [3.802, 5.241, 10.025], [-0.034, 5.362, 10.209], [7.642, 2.561, 10.578], [0.986, 9.988, 11.154], [5.97, 4.4, 12.006], [5.865, 0.824, 12.088], [5.73, 8.172, 12.015], [1.193, 4.372, 12.28], [1.469, 7.963, 12.26], [1.342, 0.903, 12.473], [3.575, 2.75, 12.247], [3.643, 6.268, 12.489], [3.506, 10.001, 12.595], [7.386, 9.891, 13.507], [7.359, 6.302, 13.56], [7.355, 2.577, 13.719], [4.865, 0.852, 14.263], [4.892, 4.366, 14.26], [4.912, 8.111, 14.277], [2.03, 4.475, 14.882], [2.044, 8.081, 14.93], [2.065, 0.778, 15.044], [6.963, 8.126, 15.833], [6.946, 0.677, 15.867], [6.946, 4.493, 15.858], [4.573, 6.256, 16.301], [4.558, 9.995, 16.284], [4.643, 2.596, 16.404], [0.73, 6.286, 17.273], [0.735, 9.956, 17.287], [0.682, 2.594, 17.264], [2.996, 8.123, 17.684], [2.991, 0.746, 17.724], [2.957, 4.435, 17.684], [5.985, 8.13, 18.568], [5.994, 0.698, 18.592], [5.996, 4.473, 18.591], [1.143, 8.111, 19.489], [1.127, 0.75, 19.482], [1.126, 4.433, 19.488], [3.446, 6.289, 19.895], [3.424, 9.967, 19.868], [3.45, 2.581, 19.891], [7.357, 6.293, 20.91], [7.375, 9.971, 20.86], [7.353, 2.575, 20.901], [5.052, 8.162, 21.3], [5.038, 0.703, 21.307], [5.046, 4.432, 21.296], [2.055, 8.171, 22.229], [2.069, 0.691, 22.216], [2.05, 4.444, 22.199], [6.94, 8.193, 23.08], [6.914, 0.678, 23.07], [6.93, 4.43, 23.065], [4.628, 6.289, 23.468], [4.583, 9.97, 23.561], [4.615, 2.575, 23.487], [0.634, 6.31, 24.514], [0.714, 10.018, 24.599], [0.682, 2.521, 24.445]]}, "structure_relaxed_in_r2scan": {"lattice_angstrom": [[7.841, 0.0, 0.0], [0.0, 11.089, 0.0], [-2.006, -5.759, 40.884]], "species": ["Ga", "Ga", "Ga", "Zr", "Zr", "Zr", "Ga", "Ga", "Ga", "Zr", "Zr", "Zr", "Zr", "Zr", "Zr", "Ge", "Ge", "Si", "Si", "Ge", "Zr", "Si", "Ge", "Zr", "Ge", "Si", "Si", "Ge", "Ge", "Si", "Ge", "Si", "Si", "Si", "Ge", "Ge", "Ge", "Si", "Si", "Ge", "Si", "Si", "Si", "Si", "Ge", "Ge", "Ge", "Ge", "Si", "Si", "Si", "Si", "Ge", "Ge", "Ge", "Ge", "Si", "Si", "Si", "Si", "Ge", "Ge", "Ge", "Ge", "Si", "Si", "Si", "Si", "Ge", "Ge", "Ge", "Ge", "Si", "Si", "Si", "Si", "Ge", "Ge", "Ge", "Ge", "Si", "Si", "Si", "Si", "Ge", "Ge", "Ge", "Ge", "Si", "Si", "Si", "Si", "Ge", "Ge", "Ge", "Ge", "Ge", "Ge", "Si", "Ge", "Si", "Si", "Ge", "Si", "Ge", "Ge", "Si", "Ge", "Zr", "Ge", "Ge", "Si", "Si", "Zr", "Si", "Ge", "Si", "Si", "Si", "Si", "Ge", "Zr", "Zr", "Zr", "Zr", "Zr", "Zr", "Ga", "Ga", "Ga", "Zr", "Zr", "Zr", "Ga", "Ga", "Ga", "Zr", "Zr", "Zr", "Zr", "Zr", "Zr", "Ga", "Ga", "Ga", "Zr", "Zr", "Zr", "Ga", "Ga", "Ga", "Zr", "Zr", "Zr", "Zr", "Zr", "Zr", "Ga", "Ga", "Ga", "Zr", "Zr", "Zr", "Ga", "Ga", "Ga", "Zr", "Zr", "Zr", "Zr", "Zr", "Zr"], "cartesian_positions_angstrom": [[4.908, 10.14, -16.15], [4.968, 6.467, -16.046], [4.935, 2.733, -16.108], [7.954, 6.421, -15.215], [7.932, 10.19, -15.153], [7.927, 2.696, -15.151], [2.99, 2.845, -14.281], [2.915, 10.128, -14.442], [2.961, 6.431, -14.206], [5.471, 8.438, -13.89], [5.258, 0.784, -13.968], [5.411, 4.508, -13.955], [1.556, 0.876, -12.76], [1.344, 8.27, -12.688], [0.961, 4.46, -12.578], [6.913, 6.346, -12.713], [7.148, 10.405, -12.451], [6.956, 2.571, -12.663], [4.608, 2.271, -11.963], [3.675, 9.859, -12.035], [4.268, 6.984, -11.688], [6.718, 8.274, -11.363], [3.498, 4.369, -11.796], [6.004, 4.202, -10.596], [5.762, 1.442, -9.785], [7.718, 11.176, -10.078], [3.828, 11.069, -9.907], [1.928, 1.505, -10.057], [1.921, 7.229, -9.995], [0.353, 5.459, -9.862], [6.112, 6.875, -9.499], [3.835, 5.661, -9.521], [5.89, 2.775, -7.805], [1.936, 2.66, -7.921], [-0.01, 9.803, -7.983], [3.917, 9.706, -7.904], [0.064, 4.138, -7.851], [1.928, 8.382, -7.884], [5.917, 8.377, -7.708], [3.874, 4.104, -7.742], [0.015, 0.004, -5.92], [0.003, 5.533, -5.881], [3.927, -0.02, -5.903], [3.892, 5.578, -5.846], [5.888, 6.919, -5.837], [5.887, 1.37, -5.857], [1.927, 6.968, -5.926], [1.978, 1.37, -5.895], [1.96, 2.772, -3.921], [1.96, 8.317, -3.921], [5.881, 2.772, -3.921], [5.881, 8.317, -3.921], [0.0, 9.703, -3.921], [0.0, 4.158, -3.921], [3.921, 9.703, -3.921], [3.921, 4.158, -3.921], [3.921, 5.545, -1.96], [3.921, 0.0, -1.96], [0.0, 5.545, -1.96], [0.0, 0.0, -1.96], [1.96, 1.386, -1.96], [1.96, 6.931, -1.96], [5.881, 1.386, -1.96], [5.881, 6.931, -1.96], [5.881, 8.317, 0.0], [5.881, 2.772, 0.0], [1.96, 8.317, 0.0], [1.96, 2.772, 0.0], [3.921, 4.158, 0.0], [3.921, 9.703, 0.0], [0.0, 4.158, 0.0], [0.0, 9.703, 0.0], [0.0, 0.0, 1.96], [0.0, 5.545, 1.96], [3.921, 0.0, 1.96], [3.921, 5.545, 1.96], [5.881, 6.931, 1.96], [5.881, 1.386, 1.96], [1.96, 6.931, 1.96], [1.96, 1.386, 1.96], [1.96, 2.772, 3.921], [1.96, 8.317, 3.921], [5.881, 2.772, 3.921], [5.881, 8.317, 3.921], [0.0, 9.703, 3.921], [0.0, 4.158, 3.921], [3.921, 9.703, 3.921], [3.921, 4.158, 3.921], [3.941, 5.571, 5.867], [3.916, -0.0, 5.899], [-0.006, 5.523, 5.923], [-0.001, 0.024, 5.807], [1.968, 1.393, 5.869], [1.957, 6.892, 5.887], [5.879, 1.407, 5.942], [5.889, 6.926, 5.861], [7.864, 9.59, 7.613], [3.821, 9.659, 7.83], [2.057, 2.877, 7.745], [3.996, 4.263, 7.854], [5.913, 2.79, 7.942], [5.831, 8.28, 7.834], [7.888, 4.206, 7.955], [1.96, 8.17, 7.911], [8.072, 0.267, 9.211], [4.975, 1.549, 9.875], [3.22, 10.653, 9.951], [2.472, 1.81, 9.806], [5.916, 9.976, 10.098], [5.939, 6.888, 9.878], [1.938, 6.89, 10.023], [4.06, 5.371, 10.008], [0.057, 5.438, 10.18], [7.673, 2.596, 10.491], [0.874, 9.942, 11.052], [5.758, 4.268, 11.783], [5.87, 0.851, 12.019], [5.588, 8.116, 11.97], [1.114, 4.366, 12.224], [1.3, 7.948, 12.241], [1.16, 0.783, 12.443], [3.25, 2.617, 12.391], [3.449, 6.216, 12.513], [3.39, 9.926, 12.58], [7.23, 9.833, 13.432], [7.232, 6.26, 13.467], [7.319, 2.575, 13.63], [4.797, 0.816, 14.173], [4.849, 4.328, 14.14], [4.82, 8.04, 14.234], [1.958, 4.43, 14.845], [1.952, 8.044, 14.864], [1.982, 0.708, 14.979], [6.891, 8.074, 15.753], [6.868, 0.659, 15.781], [6.884, 4.435, 15.769], [4.511, 6.197, 16.233], [4.49, 9.953, 16.192], [4.531, 2.557, 16.309], [0.61, 6.251, 17.23], [0.603, 9.922, 17.235], [0.594, 2.539, 17.226], [2.91, 8.088, 17.6], [2.911, 0.679, 17.646], [2.884, 4.4, 17.613], [5.901, 8.134, 18.469], [5.902, 0.64, 18.496], [5.917, 4.405, 18.481], [1.043, 8.081, 19.413], [1.04, 0.691, 19.416], [1.028, 4.399, 19.404], [3.344, 6.241, 19.815], [3.337, 9.923, 19.816], [3.352, 2.542, 19.796], [7.26, 6.242, 20.806], [7.271, 9.937, 20.797], [7.265, 2.54, 20.8], [4.967, 8.088, 21.199], [4.961, 0.695, 21.192], [4.973, 4.388, 21.186], [1.972, 8.079, 22.106], [1.991, 0.769, 22.129], [1.962, 4.323, 22.102], [6.847, 8.109, 22.999], [6.836, 0.684, 22.967], [6.841, 4.386, 23.014], [4.535, 6.224, 23.373], [4.52, 9.941, 23.393], [4.551, 2.544, 23.37], [0.594, 6.276, 24.426], [0.628, 9.978, 24.397], [0.582, 2.478, 24.399]]}}, {"contact_face": "(110)", "contact_strains_percent": [7.0, 5.8], "area_angstrom2": 87.0, "formula": "Ga22Ge52Si53Zr41", "electron_barrier_eV": 0.68, "hole_barrier_eV": 0.36, "interface_energy_J_per_m2": 0.02, "rough_electron_barriers_at_the_semiconductors_upper_and_lower_faces_from_the_field_in_its_middle_eV": [0.57, 0.79], "k_mesh": [4, 2, 1], "largest_force_eV_per_angstrom": 0.095, "relaxation_settled": true, "thickest_mixed_layer_angstrom": 2.4, "contact_atoms": 63, "contact_atoms_over_3.6_angstrom_from_the_semiconductors": 34, "structure_from_the_learned_potential": {"lattice_angstrom": [[7.841, 0.0, 0.0], [0.0, 11.089, 0.0], [0.214, -0.06, 40.624]], "species": ["Zr", "Zr", "Ga", "Ga", "Ga", "Zr", "Zr", "Ga", "Ga", "Si", "Zr", "Zr", "Si", "Ge", "Si", "Zr", "Zr", "Ge", "Zr", "Si", "Zr", "Si", "Ge", "Ge", "Si", "Si", "Ge", "Ge", "Ge", "Ge", "Si", "Si", "Si", "Ge", "Si", "Ge", "Si", "Si", "Ge", "Ge", "Si", "Si", "Si", "Si", "Ge", "Ge", "Ge", "Ge", "Si", "Si", "Si", "Si", "Ge", "Ge", "Ge", "Ge", "Si", "Si", "Si", "Si", "Ge", "Ge", "Ge", "Ge", "Si", "Si", "Si", "Si", "Ge", "Ge", "Ge", "Ge", "Si", "Si", "Si", "Si", "Ge", "Ge", "Ge", "Ge", "Si", "Si", "Si", "Si", "Ge", "Ge", "Ge", "Ge", "Si", "Si", "Si", "Si", "Ge", "Ge", "Ge", "Ge", "Ge", "Si", "Ge", "Si", "Si", "Ge", "Si", "Ge", "Si", "Ge", "Si", "Ge", "Ge", "Ge", "Si", "Si", "Ge", "Si", "Ge", "Si", "Si", "Zr", "Zr", "Zr", "Ge", "Zr", "Zr", "Ge", "Zr", "Zr", "Ga", "Si", "Ga", "Ga", "Zr", "Ga", "Zr", "Ga", "Zr", "Zr", "Ga", "Ga", "Zr", "Zr", "Zr", "Zr", "Zr", "Zr", "Zr", "Zr", "Ga", "Ga", "Zr", "Zr", "Zr", "Zr", "Ga", "Ga", "Ga", "Ga", "Ga", "Ga", "Zr", "Zr", "Zr", "Zr", "Zr", "Zr", "Zr", "Zr", "Ga", "Ga"], "cartesian_positions_angstrom": [[3.926, 6.51, -15.416], [7.792, 6.513, -15.396], [5.883, 1.436, -15.376], [1.94, 1.5, -15.318], [5.878, 4.452, -15.368], [7.812, 10.311, -15.261], [3.918, 10.242, -15.266], [1.946, 4.385, -15.289], [1.905, 8.272, -14.27], [5.868, 8.471, -14.18], [4.039, 3.087, -13.757], [7.72, 3.061, -13.748], [0.771, 0.685, -13.018], [3.33, 0.626, -12.942], [3.92, 7.963, -12.88], [5.832, 5.903, -12.739], [1.976, 5.822, -12.707], [7.73, 7.989, -12.636], [6.027, 11.116, -12.531], [1.947, 2.694, -11.886], [1.967, 9.631, -11.807], [5.888, 2.812, -11.679], [7.823, 4.273, -11.389], [3.916, 4.242, -11.372], [3.874, 10.986, -10.044], [0.049, 11.003, -10.047], [5.892, 7.001, -9.995], [1.976, 7.109, -9.946], [1.963, 1.419, -9.818], [5.877, 1.302, -9.794], [3.913, 5.685, -9.562], [0.033, 5.686, -9.557], [5.881, 8.342, -7.975], [7.836, 9.74, -7.942], [1.963, 8.363, -7.896], [3.929, 9.742, -7.93], [5.891, 2.741, -7.839], [1.968, 2.739, -7.814], [3.917, 4.13, -7.746], [0.024, 4.13, -7.747], [-0.004, -0.03, -5.917], [-0.007, 5.573, -5.848], [3.928, -0.027, -5.912], [3.929, 5.574, -5.848], [5.884, 6.978, -5.937], [5.886, 1.364, -5.871], [1.962, 6.96, -5.91], [1.964, 1.352, -5.866], [1.96, 2.772, -3.921], [1.96, 8.317, -3.921], [5.881, 2.772, -3.921], [5.881, 8.317, -3.921], [0.0, 9.703, -3.921], [0.0, 4.158, -3.921], [3.921, 9.703, -3.921], [3.921, 4.158, -3.921], [3.921, 5.545, -1.96], [3.921, 0.0, -1.96], [0.0, 5.545, -1.96], [0.0, 0.0, -1.96], [1.96, 1.386, -1.96], [1.96, 6.931, -1.96], [5.881, 1.386, -1.96], [5.881, 6.931, -1.96], [5.881, 8.317, 0.0], [5.881, 2.772, 0.0], [1.96, 8.317, 0.0], [1.96, 2.772, 0.0], [3.921, 4.158, 0.0], [3.921, 9.703, 0.0], [0.0, 4.158, 0.0], [0.0, 9.703, 0.0], [0.0, 0.0, 1.96], [0.0, 5.545, 1.96], [3.921, 0.0, 1.96], [3.921, 5.545, 1.96], [5.881, 6.931, 1.96], [5.881, 1.386, 1.96], [1.96, 6.931, 1.96], [1.96, 1.386, 1.96], [1.96, 2.772, 3.921], [1.96, 8.317, 3.921], [5.881, 2.772, 3.921], [5.881, 8.317, 3.921], [0.0, 9.703, 3.921], [0.0, 4.158, 3.921], [3.921, 9.703, 3.921], [3.921, 4.158, 3.921], [3.931, 5.569, 5.846], [3.91, -0.023, 5.917], [-0.003, 5.556, 5.864], [-0.017, -0.033, 5.93], [1.94, 1.358, 5.879], [1.965, 6.949, 5.873], [5.871, 1.351, 5.861], [5.892, 6.968, 5.93], [3.899, 4.099, 7.723], [1.985, 8.396, 7.798], [7.786, 4.124, 7.788], [5.86, 2.722, 7.816], [1.944, 2.731, 7.848], [3.968, 9.75, 7.943], [5.892, 8.337, 7.949], [0.012, 9.734, 7.968], [3.847, 5.588, 9.56], [1.814, 6.881, 9.619], [7.614, 5.657, 9.636], [5.979, 1.384, 9.805], [2.143, 1.328, 9.809], [5.658, 7.094, 10.019], [0.114, 11.072, 10.024], [4.104, 10.923, 10.114], [0.206, 4.293, 11.468], [2.028, 8.37, 11.472], [4.077, 4.304, 11.488], [6.078, 2.848, 11.746], [2.092, 2.764, 11.759], [4.489, 8.801, 12.201], [1.59, 10.998, 12.485], [6.574, 0.148, 12.606], [7.803, 8.381, 12.783], [2.116, 5.833, 12.815], [6.15, 5.845, 12.843], [4.067, 0.349, 12.902], [0.153, 2.818, 13.766], [4.087, 2.891, 13.772], [2.264, 8.429, 14.139], [5.965, 8.341, 14.366], [2.12, 4.342, 15.327], [6.081, 4.337, 15.343], [0.181, 10.25, 15.362], [2.101, 1.359, 15.381], [0.19, 6.561, 15.381], [6.113, 1.385, 15.412], [4.112, 6.495, 15.353], [4.134, 10.268, 15.422], [2.159, 8.428, 16.658], [6.074, 8.418, 16.735], [4.105, 2.882, 17.073], [0.197, 2.921, 17.119], [2.13, 0.077, 17.887], [6.101, 0.089, 17.908], [2.171, 5.649, 17.872], [6.059, 5.633, 17.889], [4.089, 8.444, 18.63], [0.216, 8.42, 18.618], [2.166, 2.859, 19.087], [6.062, 2.864, 19.086], [4.104, 4.756, 20.329], [0.2, 4.753, 20.315], [4.108, 0.958, 20.344], [0.202, 0.97, 20.355], [2.149, 7.037, 20.328], [6.068, 7.054, 20.314], [2.155, 9.808, 20.355], [6.076, 9.786, 20.341], [2.163, 2.848, 21.584], [6.069, 2.851, 21.579], [4.126, 8.421, 22.051], [0.181, 8.425, 22.035], [2.146, 5.63, 22.761], [6.088, 5.636, 22.738], [2.162, 0.066, 22.837], [6.072, 0.066, 22.799], [4.116, 2.884, 23.586], [0.197, 2.89, 23.564], [2.148, 8.406, 23.953], [6.087, 8.393, 24.005]]}, "structure_relaxed_in_r2scan": {"lattice_angstrom": [[7.841, 0.0, 0.0], [0.0, 11.089, 0.0], [0.206, -0.024, 40.695]], "species": ["Zr", "Zr", "Ga", "Ga", "Ga", "Zr", "Zr", "Ga", "Ga", "Si", "Zr", "Zr", "Si", "Ge", "Si", "Zr", "Zr", "Ge", "Zr", "Si", "Zr", "Si", "Ge", "Ge", "Si", "Si", "Ge", "Ge", "Ge", "Ge", "Si", "Si", "Si", "Ge", "Si", "Ge", "Si", "Si", "Ge", "Ge", "Si", "Si", "Si", "Si", "Ge", "Ge", "Ge", "Ge", "Si", "Si", "Si", "Si", "Ge", "Ge", "Ge", "Ge", "Si", "Si", "Si", "Si", "Ge", "Ge", "Ge", "Ge", "Si", "Si", "Si", "Si", "Ge", "Ge", "Ge", "Ge", "Si", "Si", "Si", "Si", "Ge", "Ge", "Ge", "Ge", "Si", "Si", "Si", "Si", "Ge", "Ge", "Ge", "Ge", "Si", "Si", "Si", "Si", "Ge", "Ge", "Ge", "Ge", "Ge", "Si", "Ge", "Si", "Si", "Ge", "Si", "Ge", "Si", "Ge", "Si", "Ge", "Ge", "Ge", "Si", "Si", "Ge", "Si", "Ge", "Si", "Si", "Zr", "Zr", "Zr", "Ge", "Zr", "Zr", "Ge", "Zr", "Zr", "Ga", "Si", "Ga", "Ga", "Zr", "Ga", "Zr", "Ga", "Zr", "Zr", "Ga", "Ga", "Zr", "Zr", "Zr", "Zr", "Zr", "Zr", "Zr", "Zr", "Ga", "Ga", "Zr", "Zr", "Zr", "Zr", "Ga", "Ga", "Ga", "Ga", "Ga", "Ga", "Zr", "Zr", "Zr", "Zr", "Zr", "Zr", "Zr", "Zr", "Ga", "Ga"], "cartesian_positions_angstrom": [[3.951, 6.465, -15.446], [7.762, 6.456, -15.431], [5.882, 1.412, -15.331], [1.939, 1.455, -15.354], [5.869, 4.343, -15.37], [7.827, 10.289, -15.231], [3.911, 10.224, -15.219], [1.944, 4.357, -15.324], [1.904, 8.241, -14.33], [5.861, 8.43, -14.236], [3.979, 3.035, -13.746], [7.768, 3.011, -13.742], [0.862, 0.65, -13.048], [3.396, 0.554, -12.874], [3.899, 7.915, -12.925], [5.845, 5.854, -12.732], [1.988, 5.788, -12.73], [7.75, 7.933, -12.694], [6.09, 11.244, -12.53], [1.938, 2.714, -11.835], [1.95, 9.553, -11.857], [5.893, 2.84, -11.727], [7.851, 4.283, -11.376], [3.902, 4.241, -11.358], [3.842, 10.973, -10.047], [0.073, 10.982, -10.043], [5.873, 7.045, -10.004], [1.951, 7.162, -9.934], [1.958, 1.423, -9.783], [5.87, 1.294, -9.815], [3.893, 5.723, -9.556], [0.009, 5.73, -9.545], [5.872, 8.354, -7.968], [7.83, 9.75, -7.923], [1.954, 8.367, -7.865], [3.916, 9.75, -7.915], [5.885, 2.76, -7.855], [1.963, 2.769, -7.796], [3.913, 4.15, -7.759], [0.013, 4.149, -7.759], [-0.008, -0.014, -5.907], [-0.013, 5.573, -5.844], [3.926, -0.012, -5.904], [3.933, 5.573, -5.844], [5.88, 6.984, -5.94], [5.881, 1.379, -5.882], [1.959, 6.955, -5.902], [1.959, 1.361, -5.863], [1.96, 2.772, -3.921], [1.96, 8.317, -3.921], [5.881, 2.772, -3.921], [5.881, 8.317, -3.921], [0.0, 9.703, -3.921], [0.0, 4.158, -3.921], [3.921, 9.703, -3.921], [3.921, 4.158, -3.921], [3.921, 5.545, -1.96], [3.921, 0.0, -1.96], [0.0, 5.545, -1.96], [0.0, 0.0, -1.96], [1.96, 1.386, -1.96], [1.96, 6.931, -1.96], [5.881, 1.386, -1.96], [5.881, 6.931, -1.96], [5.881, 8.317, 0.0], [5.881, 2.772, 0.0], [1.96, 8.317, 0.0], [1.96, 2.772, 0.0], [3.921, 4.158, 0.0], [3.921, 9.703, 0.0], [0.0, 4.158, 0.0], [0.0, 9.703, 0.0], [0.0, 0.0, 1.96], [0.0, 5.545, 1.96], [3.921, 0.0, 1.96], [3.921, 5.545, 1.96], [5.881, 6.931, 1.96], [5.881, 1.386, 1.96], [1.96, 6.931, 1.96], [1.96, 1.386, 1.96], [1.96, 2.772, 3.921], [1.96, 8.317, 3.921], [5.881, 2.772, 3.921], [5.881, 8.317, 3.921], [0.0, 9.703, 3.921], [0.0, 4.158, 3.921], [3.921, 9.703, 3.921], [3.921, 4.158, 3.921], [3.936, 5.577, 5.837], [3.913, -0.008, 5.897], [0.011, 5.553, 5.861], [-0.01, -0.029, 5.922], [1.94, 1.367, 5.878], [1.968, 6.953, 5.881], [5.878, 1.356, 5.858], [5.904, 6.961, 5.921], [3.901, 4.12, 7.713], [1.994, 8.4, 7.805], [7.811, 4.135, 7.79], [5.867, 2.757, 7.788], [1.968, 2.738, 7.844], [3.977, 9.757, 7.906], [5.902, 8.335, 7.922], [0.014, 9.749, 7.967], [3.884, 5.595, 9.552], [1.846, 6.892, 9.645], [7.635, 5.672, 9.626], [5.989, 1.422, 9.769], [2.19, 1.334, 9.809], [5.678, 7.12, 10.012], [0.136, 11.118, 9.998], [4.166, 10.894, 10.089], [0.211, 4.3, 11.46], [1.979, 8.423, 11.48], [4.095, 4.296, 11.485], [6.071, 2.836, 11.772], [2.08, 2.745, 11.788], [4.451, 8.829, 12.192], [1.551, 11.022, 12.504], [6.525, 0.142, 12.513], [7.811, 8.374, 12.882], [2.12, 5.806, 12.794], [6.158, 5.812, 12.821], [4.023, 0.372, 12.914], [0.139, 2.811, 13.771], [4.104, 2.89, 13.789], [2.276, 8.428, 14.174], [5.924, 8.329, 14.379], [2.118, 4.314, 15.324], [6.074, 4.309, 15.336], [0.167, 10.258, 15.351], [2.111, 1.363, 15.376], [0.185, 6.506, 15.376], [6.103, 1.37, 15.376], [4.098, 6.45, 15.347], [4.146, 10.272, 15.41], [2.142, 8.398, 16.67], [6.07, 8.383, 16.75], [4.091, 2.876, 17.053], [0.182, 2.916, 17.097], [2.128, 0.068, 17.865], [6.085, 0.08, 17.879], [2.138, 5.616, 17.854], [6.061, 5.624, 17.867], [4.077, 8.444, 18.641], [0.21, 8.426, 18.658], [2.156, 2.834, 19.09], [6.049, 2.847, 19.09], [4.105, 4.833, 20.352], [0.188, 4.812, 20.335], [4.103, 0.879, 20.381], [0.188, 0.888, 20.379], [2.151, 7.019, 20.344], [6.064, 7.028, 20.337], [2.152, 9.822, 20.381], [6.066, 9.803, 20.362], [2.155, 2.857, 21.619], [6.061, 2.847, 21.616], [4.116, 8.395, 22.078], [0.177, 8.404, 22.051], [2.129, 5.63, 22.812], [6.082, 5.634, 22.813], [2.156, 0.064, 22.892], [6.057, 0.074, 22.903], [4.108, 2.877, 23.64], [0.187, 2.903, 23.611], [2.141, 8.388, 23.978], [6.081, 8.402, 24.032]]}}], "notes_on_the_results": {"notes": ["in all of its cells the two crystals have mixed, so the interface isn't abrupt: the barrier there is that of the mixed layer found, and not of the contact's own crystal and face, and the interface energy includes the heat of that reaction, as far as this thin cell and short search let it go", "the search could add or remove atoms at the chemical potentials given, as if from a reservoir, and the interface energy includes what that gained; had the two crystals been their only source, with pure elements left over, the same cells would give 0.48 J/m², or less if those elements reacted in turn"]}, "run_times": ["structure search with the learned potential PET-MAD, 2 runs (168 to 172 atoms): 725 to 850 s each on 16 vCPUs (AMD EPYC).", "r²SCAN relaxation in our DFT code, 2 runs (168 to 172 atoms): 319 to 741 s each on 16 vCPUs (AMD EPYC, Intel Xeon).", "r²SCAN single point in our DFT code (172 atoms): 1,449 s on 16 vCPUs (AMD EPYC).", "r²SCAN single point in our DFT code (168 atoms): 164 s on 16 vCPUs (AMD EPYC)."]}